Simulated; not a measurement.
{"formula": "Ge(SeO3)2", "space_group": "P2_1/c", "property": "Seebeck coefficient against doping and temperature", "of": {"carriers": "electrons"}, "method": {"name": "Boltzmann equation at a constant relaxation time, on HSE06's bands with spin–orbit coupling, as our own script fitted them to its levels and r²SCAN's", "program": "The DFT code and BoltzTraP2 26.3.1"}, "notes": ["BoltzTraP2 interpolated the bands from 188 k-points that symmetry leaves distinct, and misses further points near the edges by about 3 meV.", "Each mass is that of one parabolic band with as many electrons and the same conductivity or Seebeck coefficient.", "The values without an axis are for grains of all orientations side by side. In so low a symmetry the axes are the conductivity's principal ones, which are found anew at each doping and temperature.", "While one sign of carrier conducts, the coefficient depends on how the relaxation time changes with energy, and not on its length. The second set of values has scattering in proportion to the density of states, which in doped crystals missed measurements by more, nearly always falling short, and sometimes had the wrong sign.", "The highest power factor is sought among the dopings of 10¹⁷ to 10²¹ per cm³ that give the coefficient the carriers' own sign, and leave the Fermi level within 0.5 eV of the gap.", "Doping only moves the Fermi level in the static crystal's bands, which is crude at 10²¹ per cm³. Phonon drag and polarons are left out, and whether the crystal can be so doped or so heated isn't calculated.", "The remaining notes are on the crystal's structure and ground state.", "The gap in r²SCAN is typically 20 to 30% too narrow, by our tests."], "caution": "Some of these results are doubtful; see the notes after them.", "structure": {"cell": {"a": 5.067, "b": 6.879, "c": 8.83, "beta": 124.1}, "sites": [["Ge", "2a", 0, 0, 0], ["Se", "4e", 0.3106, 0.1727, 0.7964], ["O", "4e", 0.1951, 0.0891, 0.242], ["O", "4e", 0.2882, 0.7128, 0.5872], ["O", "4e", 0.2839, 0.1604, 0.9828]], "relaxed_in": "r²SCAN", "starting_structure": "a calculated one from the Materials Project"}, "values": {"net_doping_per_cm3": [1e+18, 1e+19, 1e+20, 1e+21], "seebeck_coefficient_microvolt_per_K": {"300 K": [-493, -297, -123, -34], "600 K": [-585, -387, -199, -73], "900 K": [-645, -447, -256, -108]}, "seebeck_coefficient_with_scattering_by_density_of_states_microvolt_per_K": {"300 K": [-442, -249, -86, 8], "600 K": [-529, -332, -146, 0], "900 K": [-579, -381, -188, -22]}, "seebeck_coefficient_by_axis_microvolt_per_K": {"best conducting": {"300 K": [-493, -297, -123, -43], "600 K": [-587, -390, -203, -91], "900 K": [-656, -458, -268, -128]}, "second": {"300 K": [-492, -296, -122, -16], "600 K": [-580, -382, -192, -40], "900 K": [-630, -432, -237, -70]}, "third": {"300 K": [-496, -300, -125, -37], "600 K": [-587, -389, -200, -69], "900 K": [-645, -448, -255, -102]}}, "conductivity_over_relaxation_time_1e18_per_ohm_m_s": {"300 K": [0.03, 0.3, 2.9, 22], "600 K": [0.028, 0.28, 2.7, 20], "900 K": [0.025, 0.25, 2.4, 18]}, "conductivity_over_relaxation_time_by_axis_1e18_per_ohm_m_s": {"best conducting": {"300 K": [0.042, 0.42, 4.1, 34], "600 K": [0.04, 0.4, 3.9, 33], "900 K": [0.037, 0.37, 3.6, 30]}, "second": {"300 K": [0.032, 0.31, 3.0, 19], "600 K": [0.029, 0.29, 2.8, 17], "900 K": [0.025, 0.25, 2.4, 15]}, "third": {"300 K": [0.015, 0.15, 1.5, 12], "600 K": [0.015, 0.15, 1.4, 11], "900 K": [0.013, 0.13, 1.3, 9.6]}}, "fermi_level_above_the_conduction_band_bottom_eV": {"300 K": [-0.08, -0.02, 0.07, 0.31], "600 K": [-0.22, -0.1, 0.04, 0.29], "900 K": [-0.39, -0.21, -0.02, 0.25]}, "conductivity_mass_in_electron_masses": {"300 K": [0.95, 0.95, 0.98, 1.3], "600 K": [1.0, 1.0, 1.0, 1.4], "900 K": [1.1, 1.1, 1.2, 1.5]}, "seebeck_mass_in_electron_masses": {"300 K": [1.0, 1.0, 1.0, 1.1], "600 K": [1.0, 1.0, 1.0, 1.3], "900 K": [1.1, 1.1, 1.1, 1.3]}, "highest_power_factor_over_relaxation_time_1e10_W_per_m_K2_s": {"300 K": 4.4, "600 K": 12, "900 K": 22}, "doping_at_that_power_factor_per_cm3": {"300 K": 8e+19, "600 K": 3e+20, "900 K": 6e+20}, "seebeck_coefficient_at_that_power_factor_microvolt_per_K": {"300 K": -138, "600 K": -135, "900 K": -130}, "gap_of_these_bands_eV": 5.82}, "ground_state": {"method": "r²SCAN", "program": "dft", "energy_above_hull_meV_per_atom": 0, "magnetic_order": "none"}, "notes_on_the_results": {"notes": ["The bands are r²SCAN's, corrected by a fit to HSE06's own levels at 51 k-points. Near the edges the fit misses a point that is left out of it by about 15 meV, on average.", "The bands have a gap of 5.82 eV, against a gap of 4.73 eV in r²SCAN with spin–orbit coupling.", "Within 0.3 eV of their bottom, the conduction bands have minima at Γ (one valley). Near the valence band's top the fit misses one of HSE06's own levels by 69 meV."], "on_the_method": {"known_error": "In our only tests with gaps over 1 eV in r²SCAN, on three oxides and TiCoSb, whose gaps reach 2.2 eV, it fell short of all 14 measured coefficients, typically by a third."}}, "run_times": {"this_property": ["r²SCAN+SOC single point with band energies, 6 runs (18 atoms, 40 k-points): from 14 s (bands at 9 k-points) to 35 s (bands at 67 k-points) on 16 vCPUs (AMD EPYC), summing to 2.8 min.", "Gaussian-process model of a hybrid's correction to the bands, 4 runs: 2 s each on 4 vCPUs (AMD EPYC), summing to 8 s.", "HSE06+SOC single point with band energies, 4 runs (18 atoms, 16 k-points, light settings): from 2.7 min (bands at 12 k-points) to 3.1 min (bands at 9 k-points) on 16 vCPUs (AMD EPYC), summing to 12 min.", "BoltzTraP2, band interpolation and Boltzmann transport (18 atoms, 16 bands, 188 irreducible k-points): 7 s on 4 vCPUs (AMD EPYC).", "BoltzTraP2, band interpolation and search for valleys (18 atoms, 16 bands, 188 irreducible k-points): 3 s on 4 vCPUs (AMD EPYC).", "Together these used 3.9 vCPU-hours."]}}